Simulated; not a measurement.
{"formula": "Sc3Zr2Al3", "space_group": "Immm", "property": "optical response and colour of a metal", "method": {"name": "r²SCAN", "program": "dft", "known_error": "In our tests on 21 metals, its reflectance near 633 nm missed the measured one by 4 percentage points in the median, but by 19 to 28 in copper, TiN and AuAl₂, and in an earlier test by 38 in VN."}, "notes": ["The spectrum is that of independent particles, without local fields or spin–orbit coupling. The free electrons' damping isn't calculated, but taken as 0.1 eV. The transitions between bands are smeared by 0.1 eV, and their lifetimes, which would smooth peaks and dips, are left out.", "A reflectance is a flat surface's at normal incidence, and the colour is that of its mirror reflection in daylight. They and ε are means over polarisations. The film is free-standing and has that mean ε, and the sunlight is AM1.5G. The sphere is far smaller than the wavelength, and a value for a range is a mean over photon energy.", "The lowest plasmon is taken as the first energy at which ε₁ rises through zero with an ε₂ under 2, or under 5 if that zero is sharp. The strongest peak of energy loss can lie far higher. Over 8 eV ε₁ often grazes zero, so the plasmon can be many eV wide, and another zero could have counted. Its energy hasn't been tested against measurement."], "values": {"unscreened_plasma_energy_of_free_electrons_eV": 3.19, "least_unscreened_plasma_energy_over_polarisations_eV": 2.82, "polarisation_of_plasmon_and_onset": "along b", "lowest_plasmon_eV": 14.8, "interband_onset_eV": null, "reflectance_percent": {"450 nm": 52, "550 nm": 56, "633 nm": 59, "650 nm": 58}, "permittivity_at_633_nm": {"ε1": -2.7, "ε2": 23}, "interband_ε2": {"0.5 eV": 50, "0.75 eV": 46, "1 eV": 36, "1.25 eV": 31, "1.5 eV": 28, "2 eV": 22, "3 eV": 12, "5 eV": 8.0}, "plasmonic_quality_−ε1/ε2_at_633_nm": 0.11, "colour_CIELAB": {"L*": 80, "a*": 1, "b*": 4, "C*": 4}, "sunlight_absorbed_by_an_opaque_piece_percent": 42, "daylight_through_a_10_nm_film_percent": 23, "width_of_hyperbolic_range_eV": 0.0, "absorption_of_a_small_sphere_in_water_um2_per_um3": {"400 to 700 nm": 17, "700 to 1350 nm": 4.8}, "mean_interband_ε2_from_800_to_2500_nm": 38}, "structure": {"cell": {"a": 4.147, "b": 4.36, "c": 18.068}, "sites": [["Sc", "2a", 0, 0, 0], ["Sc", "4j", 0.5, 0, 0.3808], ["Zr", "4i", 0, 0, 0.2415], ["Al", "2c", 0.5, 0.5, 0], ["Al", "4j", 0.5, 0, 0.1245]], "relaxed_in": "r²SCAN", "starting_structure": "a calculated one from the Alexandria database"}, "ground_state": {"method": "r²SCAN", "program": "dft", "energy_above_hull_meV_per_atom": 62, "magnetic_order": "none"}, "notes_on_the_results": {"notes": ["The free electrons' plasma energy is 3.19 eV (3.2 along a, 3.5 along b and 2.8 along c). The plasmon is given for light polarised along b, where the crystal conducts best. That polarisation's ε₁ first rises through zero at 1.17 eV, but with an ε₂ of 25 that is too damped to count as a plasmon. The lowest zero that is sharp, or has little loss, is the plasmon at 14.80 eV.", "For light polarised along b, the ε₂ of the transitions between bands is already over 1 at 0.3 eV, the lowest energy that is looked at, so no onset is given. A clear window, in which it stays under 1 just above the plasmon, is looked for only where the plasmon lies under 5 eV.", "At 633 nm, by axis, ε is −5.1 + 20i along a, 1.1 + 25i along b and −4.0 + 25i along c. Depending on the polarisation, it reflects 59% along a, 56% along b and 60% along c, a contrast of 4 points.", "The absorption of a small sphere of it in water has no strong, clear peak between 0.5 and 5 eV, but rises to 62 μm² per μm³ by 5 eV. The sphere's plasmon needs ε₁ near −3.5 and a small ε₂.", "From 0.49 eV to 1.99 eV, ε₁ is negative for one polarisation and positive for another, and that is the widest of several such stretches. But to count as hyperbolic it has to be larger in size than ε₂ in both, and no such range is 0.05 eV wide. Within that stretch it comes nearest at 0.85 eV, where ε is −0.39 + 48i along a, −8.9 + 43i along b and 8.6 + 42i along c."]}, "run_times": {"this_property": ["r²SCAN single point with independent-particle optics (8 atoms, 392 k-points, 196-point k-mesh for the optics, 108 bands, k·p interpolation between the k-points): 81 s on 4 vCPUs (AMD EPYC)."]}}